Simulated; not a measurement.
{"formula": "ZnAlPS", "space_group": "R3m", "property": "piezoelectric response", "method": {"name": "r²SCAN, from the Berry phases and stresses of strained cells, the Born charges and the vibrations at Γ, at 0 K", "program": "dft", "known_error": "In our tests of r²SCAN on three crystals like wurtzite, d₃₃ was 2 to 20% from the measured one, and a soft crystal's coefficients, or those whose electrons' and atoms' parts largely cancel, can be much further off."}, "notes": ["The coefficients are the independent ones of one domain, in Voigt's notation, with x along a and y in the plane of a and b. e is for a held strain, and d for a free crystal.", "The remaining notes are on the crystal's structure and ground state.", "The gap in r²SCAN is typically 20 to 30% too narrow, by our tests."], "caution": "Some of these results are doubtful; see the notes after them.", "structure": {"cell": {"a": 3.847, "c": 18.768}, "sites": [["Zn", "3a", 0, 0, 0], ["Al", "3a", 0, 0, 0.4977], ["P", "3a", 0, 0, 0.1243], ["S", "3a", 0, 0, 0.6207]], "relaxed_in": "r²SCAN", "starting_structure": "a calculated one, made by putting other elements into a structure from the Materials Project or the Crystallography Open Database and relaxing it with the learned potential PET-OMat"}, "values": {"largest_longitudinal_e_C_per_m2": 0.22, "largest_longitudinal_d_pC_per_N": 1.3, "largest_shear_d_pC_per_N": 1.0, "size_of_hydrostatic_d_pC_per_N": 1.4, "largest_longitudinal_g_mV_m_per_N": 16.4, "largest_thickness_coupling_k2_percent": 0.4, "largest_shear_thickness_coupling_k2_percent": 0.1, "largest_clamped_film_e31f_C_per_m2": 0.05, "largest_harvesting_figure_GPa": 0.0, "e_C_per_m2": {"e15": 0.01, "e22": -0.01, "e31": 0.07, "e33": 0.22}, "d_pC_per_N": {"d15": 0.4, "d22": -0.2, "d31": 0.1, "d33": 1.3}, "elastic_constants_GPa": {"C11": 150, "C12": 53.3, "C13": 44.4, "C33": 164, "C44": 38.6, "C14": -14.2}}, "ground_state": {"method": "r²SCAN", "program": "dft", "energy_above_hull_meV_per_atom": 0, "magnetic_order": "none"}, "notes_on_the_results": {"notes": ["The longitudinal e is largest in size along c, at +0.22 C/m². Of that, −0.76 comes from the electrons with the atoms held, and +0.98 from the atoms' shifts, to which the vibration at 414 cm⁻¹ (67% Al and 24% S, by kinetic energy) gives +0.63.", "A plate's most nearly longitudinal thickness vibration has a coupling k² of up to 0.4%, with the plate's normal along c. Along it, the static permittivity with the cell held is 9.0, and the stiffness against stretching is 164 GPa. A shear thickness vibration's k² is up to 0.1%, with the normal along (x, y, z) = (0.00, 0.70, 0.72).", "In a film that its substrate holds in the plane, the transverse coefficient e₃₁,f, which is the charge on its faces for a stretch in the plane, is up to 0.05 C/m² in size, with the film's normal along (x, y, z) = (0.00, −0.75, 0.66). The harvesting figure e₃₁,f²/ε is under 0.1 GPa.", "In size, the largest longitudinal d is 1.3 pC/N, along c. The largest voltage coefficient g of a plate with electrodes on its faces, which is d over the free crystal's permittivity, both along its normal, is 16.4 mV m/N, along c. The largest shear coefficient of any cut is 1.0 pC/N in size, with the field along (x, y, z) = (0.00, 0.68, 0.74), and the shear in a plane that contains the field. The hydrostatic coefficient, which is the polarisation that an equal pressure on all sides gives, is 1.4 pC/N in size. For a field along the polar axis, in whichever sense gives the larger result, the least of the three principal strain coefficients is 0.1 pC/N. That is no further from zero than its error of 0.8 pC/N, so its sign isn't settled.", "The electrons' and the atoms' parts largely cancel, so e and the figures that follow from it are rough."]}, "run_times": {"this_property": ["r²SCAN DFPT Γ-point phonons, permittivity and Born charges with their ground state (4 atoms, 196 k-points, 256-point k-mesh for the field's response in a reduced basis): 3.6 min on 4 vCPUs (Intel Xeon).", "r²SCAN single point with Berry-phase polarisation, 5 runs (4 atoms, 7×7×7 k-mesh): 8 to 20 s each on 4 vCPUs, summing to 72 s.", "Together these used 19 vCPU-minutes."]}}